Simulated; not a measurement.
{"material": "amorphous SiO₂/largely crystalline HfO₂ with an oxide layer of 50% Nb and 50% Tm", "family": "dipole layers between amorphous silica and largely crystalline hafnia", "design": {"dopant": "Tm", "codopant": "Nb", "share": 50}, "added_cations_1e14_per_cm2": {"Nb": 3.63, "Tm": 3.63}, "method": "Learned potentials made this structure. NEP89 quenched the two films, and PET-MAD relaxed them, and then, with every mass set to 25 u, melted the middle of the stack at 5000 K, held it at 3200 K for 4.5 ps, cooled it to 1400 K in 9 ps and then to 100 K, and relaxed it. r²SCAN in our DFT code at 500 eV (PAW, Γ point, dipole correction) then relaxed it for up to 12 steps, towards 0.12 eV/Å. Atoms tagged 0 stayed where the potentials put them, and those tagged 2 moved as one body. The undoped stacks' and crystalline oxides' values were calculated beforehand in our DFT code, with the same PAW files. A threshold shift is the vacuum step of a blank, which is the same stack with a layer of HfO₂, less this stack's. The learned potential is poor for open 4f shells, so it melted Lu in place of Tm, and only the DFT relaxation tells the two apart. There Tm is trivalent, with its 4f electrons held in the core, so their levels are left out of the gap.", "check_against_measurements": "This method missed its check: for six elements, differences between mean shifts were 0.32 V off, where 0.25 was allowed and predicting no change gives 0.44. That supports a large change's direction, and not its size. The other quantities are unchecked. No measured shift was compared for Nb. No measured shift was compared for Tm.", "limits": "There is no silicon channel, gate metal or fixed charge, and the layer was put at the interface by hand. The potentials have no explicit long-range electrostatics. PET-MAD's energies favour large dipoles more than r²SCAN's do, so it probably exaggerates differences between layers. The slab's free faces can set its gap. The melt's height is fixed by an assumed volume for each oxide, which the added thickness mostly repeats.", "note": "This is one small glass. Its step scatters from glass to glass by 0.6 to 1.2 V, depending on the layer, so only the mean of many is a prediction. A state's shares are as our DFT code divides it among the atoms, and another division would give other shares.", "caution": "Some of these results are doubtful; see the notes after them.", "zero_of_the_shifts": "The blank only adds HfO₂ to HfO₂, which should shift nothing, yet its vacuum step lies 0.26 ± 0.05 V from that of the stack with no layer, for an unknown cause. So the zero of these shifts is unsure by about that much, and those from the blank were mostly more negative than the measured ones. This layer's mean shift is negative from the blank and positive from the stack with no layer, so the calculation doesn't show which way it moves a threshold.", "threshold_shift_of_all_cells_V": {"mean": -0.153, "standard_error": 0.073, "cells": 128, "mean_from_the_stack_with_no_layer": 0.112}, "r2SCAN": {"vacuum_step_hafnia_less_silica_eV": -1.191, "slab_gap_eV": 2.839, "highest_filled_state_shares": {"O": 0.95, "Si": 0.03, "Hf": 0.0, "Tm": 0.01, "Nb": 0.0}, "lowest_empty_state_shares": {"O": 0.33, "Si": 0.0, "Hf": 0.06, "Tm": 0.01, "Nb": 0.6}, "threshold_shift_V": -0.486, "largest_force_left_eV_per_angstrom": 0.091, "dopants": {"Nb": {"effective_coordination_number": 4.76, "oxygen_bond_angstrom": 1.935, "share_of_its_oxygens_on_Si": 0.11, "share_of_its_oxygens_on_Hf": 0.84}, "Tm": {"effective_coordination_number": 5.62, "oxygen_bond_angstrom": 2.221, "share_of_its_oxygens_on_Si": 0.57, "share_of_its_oxygens_on_Hf": 0.52}}, "Si_O_Si_bridges": 42, "oxygens_on_one_Si": 12, "O_O_bonds": 0}, "structure_from_the_learned_potentials": {"cell_angstrom": [10.5, 10.5, 30.0], "elements": "O O O O Si O O Si Si Si O O Si O O O O Si Si O O O O O Si Si O Si O O O O O Si Si Si O Si Si Si Si O O O O O O Si O O O O O O O O O O Si Si Si O O Si O O Si O O O Si O O O Hf O O Hf O O O Hf O O Hf O Hf Hf O O O O Hf Hf Hf O O O Hf Hf O O O O O O O Hf Hf Hf Hf O O Hf Hf O O O O Hf O O Hf Hf O Hf O Hf O O O Hf O O O O O O Hf O O O O O O O O O O O O O Tm O Nb Nb Tm O Tm O Nb O O O O Tm Nb O", "tags": "010010111110011101101110100110101000000001110010011010100001000001101110212112121222212221121112211222222211111112221111121121121212121222221211111111111111111111111111", "positions_angstrom": [[6.782, 2.084, 7.688], [9.542, 6.413, 10.553], [2.41, 1.189, 8.485], [6.141, 0.869, 5.448], [0.101, 4.031, 12.327], [6.708, 7.78, 6.716], [5.694, 7.586, 12.027], [0.055, 0.935, 11.693], [9.804, 4.93, 9.846], [6.776, 8.789, 12.198], [4.317, 2.902, 14.796], [4.824, 8.987, 5.569], [7.979, 6.825, 7.134], [2.732, 2.629, 12.599], [4.589, 6.046, 10.212], [0.472, 4.262, 10.782], [10.348, 5.186, 8.37], [2.511, 0.362, 9.877], [8.303, 7.316, 10.046], [9.706, 1.882, 8.09], [1.441, 0.949, 10.894], [5.067, 7.516, 14.934], [6.978, 6.422, 10.045], [5.014, 4.557, 7.885], [5.299, 0.898, 11.268], [10.426, 5.354, 6.754], [1.465, 5.712, 6.302], [2.926, 2.24, 14.178], [2.186, 9.328, 9.488], [2.702, 5.34, 8.58], [8.532, 3.976, 9.882], [10.083, 3.88, 6.198], [0.075, 2.344, 12.623], [9.359, 0.531, 8.925], [7.016, 2.098, 6.075], [4.957, 0.007, 6.176], [5.346, 5.989, 5.626], [6.513, 0.741, 8.545], [1.21, 9.049, 8.208], [5.143, 7.518, 6.236], [9.977, 2.309, 6.544], [7.965, 8.571, 11.071], [10.421, 10.301, 12.794], [9.746, 3.898, 15.748], [9.336, 6.486, 6.259], [7.905, 10.429, 8.563], [3.927, 0.425, 10.618], [2.366, 6.455, 7.453], [0.948, 1.643, 6.209], [5.98, 10.184, 12.04], [6.282, 1.331, 10.035], [7.331, 5.355, 7.324], [9.002, 4.143, 12.734], [8.602, 1.874, 5.735], [3.876, 3.603, 10.195], [1.222, 7.476, 7.998], [6.362, 3.542, 5.675], [3.753, 7.246, 7.099], [2.174, 0.802, 6.889], [5.863, 6.214, 11.185], [5.979, 4.816, 6.604], [10.334, 9.829, 8.484], [5.356, 10.391, 7.774], [4.13, 4.898, 9.201], [1.809, 9.721, 6.861], [0.904, 4.952, 13.318], [3.892, 3.468, 11.83], [3.577, 0.885, 6.068], [9.421, 0.922, 10.508], [6.424, 5.034, 12.153], [6.633, 7.996, 15.055], [8.545, 7.534, 8.454], [7.622, 5.482, 22.725], [3.3, 5.541, 15.311], [2.37, 6.601, 23.022], [2.199, 6.55, 20.832], [3.568, 5.633, 17.887], [9.372, 1.349, 23.023], [9.233, 1.411, 20.844], [7.619, 8.008, 22.533], [10.063, 2.448, 18.435], [4.12, 4.017, 24.122], [4.112, 2.761, 22.539], [5.87, 7.974, 24.485], [2.369, 1.352, 23.023], [8.647, 7.71, 18.294], [5.872, 6.6, 23.017], [4.119, 9.266, 24.12], [2.372, 5.167, 24.552], [5.591, 8.907, 20.129], [7.281, 0.101, 18.785], [0.617, 8.007, 22.536], [6.847, 8.656, 18.345], [2.401, 10.133, 18.281], [4.053, 2.61, 20.114], [5.873, 5.165, 24.546], [0.618, 2.758, 22.541], [2.589, 9.115, 20.209], [5.635, 5.132, 18.658], [5.871, 1.35, 23.022], [9.371, 2.722, 24.494], [2.368, 7.974, 24.491], [5.87, 10.414, 24.549], [2.371, 10.416, 24.55], [4.12, 0.235, 22.73], [7.62, 2.758, 22.538], [6.799, 6.199, 19.931], [8.7, 5.981, 19.562], [7.342, 1.604, 19.979], [0.079, 2.846, 20.442], [3.844, 7.189, 16.53], [3.814, 2.783, 18.152], [9.993, 1.464, 15.397], [0.62, 9.263, 24.121], [7.621, 9.262, 24.119], [9.371, 10.412, 24.55], [5.603, 1.155, 20.933], [3.269, 9.043, 17.009], [5.511, 4.657, 16.59], [8.815, 2.573, 14.08], [6.923, 8.885, 16.356], [7.621, 0.233, 22.732], [2.239, 5.23, 19.289], [3.6, 3.817, 16.524], [9.369, 7.971, 24.488], [0.788, 7.881, 20.39], [4.121, 0.347, 19.05], [7.622, 4.016, 24.118], [4.203, 4.661, 20.066], [9.369, 5.165, 24.548], [1.944, 3.459, 20.058], [0.621, 4.014, 24.125], [9.482, 7.163, 20.939], [5.869, 2.725, 24.49], [2.626, 0.693, 14.36], [0.621, 0.231, 22.731], [0.622, 5.48, 22.732], [2.369, 2.725, 24.495], [9.372, 6.599, 23.019], [4.112, 8.01, 22.536], [9.43, 4.341, 20.413], [4.119, 5.484, 22.731], [1.505, 0.999, 17.114], [0.463, 6.39, 18.923], [5.468, 7.208, 17.834], [10.224, 9.104, 15.994], [0.648, 9.011, 18.632], [7.761, 1.719, 12.804], [7.858, 4.95, 17.857], [9.666, 6.323, 16.097], [2.715, 1.214, 20.937], [5.187, 2.359, 12.006], [7.376, 3.259, 11.393], [1.609, 7.144, 16.49], [0.433, 2.526, 16.83], [4.233, 9.937, 20.72], [5.342, 5.039, 14.248], [1.903, 3.064, 15.233], [1.094, 5.307, 15.311], [7.331, 3.75, 14.883], [8.139, 5.051, 16.042], [1.492, 4.153, 17.35], [4.027, 4.817, 12.635], [7.265, 8.718, 13.743], [6.282, 3.168, 19.366], [0.73, 10.411, 14.67], [10.444, 7.778, 17.157], [7.244, 6.436, 15.068]]}, "structure_after_r2SCAN": {"cell_angstrom": [10.5, 10.5, 30.0], "elements": "O O O O Si O O Si Si Si O O Si O O O O Si Si O O O O O Si Si O Si O O O O O Si Si Si O Si Si Si Si O O O O O O Si O O O O O O O O O O Si Si Si O O Si O O Si O O O Si O O O Hf O O Hf O O O Hf O O Hf O Hf Hf O O O O Hf Hf Hf O O O Hf Hf O O O O O O O Hf Hf Hf Hf O O Hf Hf O O O O Hf O O Hf Hf O Hf O Hf O O O Hf O O O O O O Hf O O O O O O O O O O O O O Tm O Nb Nb Tm O Tm O Nb O O O O Tm Nb O", "tags": "010010111110011101101110100110101000000001110010011010100001000001101110212112121222212221121112211222222211111112221111121121121212121222221211111111111111111111111111", "positions_angstrom": [[6.782, 2.084, 7.688], [9.535, 6.388, 10.552], [2.41, 1.189, 8.485], [6.141, 0.869, 5.448], [0.102, 3.95, 12.324], [6.708, 7.78, 6.716], [5.688, 7.529, 12.046], [0.072, 0.865, 11.685], [9.799, 4.909, 9.842], [6.769, 8.729, 12.228], [4.359, 2.761, 14.753], [4.824, 8.987, 5.569], [7.979, 6.825, 7.134], [2.755, 2.556, 12.572], [4.586, 6.034, 10.219], [0.454, 4.219, 10.781], [10.348, 5.186, 8.37], [2.527, 0.344, 9.866], [8.301, 7.299, 10.048], [9.706, 1.882, 8.09], [1.446, 0.911, 10.877], [5.108, 7.315, 14.976], [6.967, 6.418, 10.033], [5.014, 4.557, 7.885], [5.312, 0.848, 11.28], [10.426, 5.354, 6.754], [1.465, 5.712, 6.302], [2.973, 2.103, 14.13], [2.204, 9.313, 9.474], [2.702, 5.34, 8.58], [8.517, 3.968, 9.864], [10.083, 3.88, 6.198], [0.094, 2.264, 12.614], [9.359, 0.531, 8.925], [7.016, 2.098, 6.075], [4.957, 0.007, 6.176], [5.346, 5.989, 5.626], [6.513, 0.741, 8.545], [1.21, 9.049, 8.208], [5.143, 7.518, 6.236], [9.977, 2.309, 6.544], [7.962, 8.531, 11.103], [10.455, 10.222, 12.779], [9.775, 3.682, 15.799], [9.336, 6.486, 6.259], [7.905, 10.429, 8.563], [3.945, 0.401, 10.604], [2.366, 6.455, 7.453], [0.948, 1.643, 6.209], [5.966, 10.123, 12.059], [6.297, 1.291, 10.05], [7.331, 5.355, 7.324], [9.006, 4.034, 12.733], [8.602, 1.874, 5.735], [3.894, 3.585, 10.181], [1.222, 7.476, 7.998], [6.362, 3.542, 5.675], [3.753, 7.246, 7.099], [2.174, 0.802, 6.889], [5.87, 6.175, 11.183], [5.979, 4.816, 6.604], [10.334, 9.829, 8.484], [5.356, 10.391, 7.774], [4.13, 4.898, 9.201], [1.809, 9.721, 6.861], [0.915, 4.817, 13.349], [3.904, 3.42, 11.816], [3.577, 0.885, 6.068], [9.422, 0.905, 10.513], [6.44, 4.981, 12.124], [6.663, 7.834, 15.089], [8.545, 7.534, 8.454], [7.648, 5.193, 22.746], [3.349, 5.343, 15.35], [2.396, 6.312, 23.042], [2.221, 6.269, 20.854], [3.621, 5.393, 17.919], [9.398, 1.061, 23.044], [9.273, 1.145, 20.876], [7.646, 7.72, 22.554], [10.18, 2.152, 18.445], [4.146, 3.729, 24.142], [4.138, 2.472, 22.559], [5.896, 7.685, 24.505], [2.396, 1.064, 23.044], [8.692, 7.473, 18.323], [5.898, 6.311, 23.037], [4.145, 8.978, 24.14], [2.399, 4.878, 24.572], [5.617, 8.665, 20.157], [7.339, -0.15, 18.859], [0.643, 7.719, 22.556], [6.899, 8.422, 18.393], [2.419, 9.916, 18.281], [4.086, 2.343, 20.118], [5.899, 4.877, 24.566], [0.644, 2.47, 22.561], [2.622, 8.828, 20.205], [5.686, 4.887, 18.689], [5.897, 1.062, 23.042], [9.397, 2.434, 24.514], [2.394, 7.686, 24.512], [5.896, 10.126, 24.569], [2.397, 10.128, 24.57], [4.146, -0.053, 22.75], [7.646, 2.469, 22.558], [6.854, 5.942, 19.958], [8.754, 5.711, 19.566], [7.373, 1.362, 20.038], [0.129, 2.555, 20.457], [3.888, 6.966, 16.581], [3.856, 2.534, 18.15], [10.054, 1.263, 15.357], [0.646, 8.974, 24.141], [7.647, 8.974, 24.139], [9.397, 10.124, 24.571], [5.63, 0.901, 20.956], [3.304, 8.823, 17.037], [5.569, 4.448, 16.603], [8.862, 2.416, 14.067], [6.959, 8.693, 16.408], [7.647, -0.056, 22.752], [2.283, 4.958, 19.306], [3.663, 3.596, 16.533], [9.396, 7.683, 24.508], [0.825, 7.609, 20.408], [4.142, 0.097, 19.065], [7.648, 3.728, 24.139], [4.242, 4.39, 20.081], [9.396, 4.877, 24.568], [1.99, 3.19, 20.083], [0.647, 3.726, 24.145], [9.524, 6.865, 20.961], [5.895, 2.437, 24.51], [2.708, 0.545, 14.262], [0.647, -0.057, 22.751], [0.649, 5.192, 22.752], [2.395, 2.436, 24.516], [9.398, 6.31, 23.039], [4.138, 7.722, 22.556], [9.489, 4.052, 20.399], [4.146, 5.195, 22.751], [1.564, 0.737, 17.019], [0.502, 6.146, 18.928], [5.511, 6.985, 17.87], [10.285, 8.886, 15.992], [0.67, 8.788, 18.66], [7.771, 1.611, 12.801], [7.894, 4.72, 17.868], [9.706, 6.111, 16.118], [2.74, 0.93, 20.949], [5.204, 2.319, 11.998], [7.401, 3.192, 11.389], [1.655, 6.93, 16.556], [0.487, 2.289, 16.807], [4.238, 9.672, 20.735], [5.365, 4.92, 14.258], [1.946, 2.872, 15.222], [1.134, 5.105, 15.361], [7.376, 3.611, 14.855], [8.167, 4.864, 16.05], [1.555, 3.912, 17.355], [4.043, 4.757, 12.638], [7.239, 8.611, 13.779], [6.323, 2.915, 19.386], [0.83, 10.204, 14.66], [10.472, 7.574, 17.182], [7.309, 6.292, 15.087]]}, "notes_on_the_results": {"known_limit": "Where our DFT code holds a lanthanide's 4f shell in the core, it uses pslibrary's PAW files with an added f projector. That projector was set by agreement with VASP, so a repeat in VASP isn't wholly independent. "}, "run_times": ["melt and quench of 2 cells with the learned potential PET-MAD, 64 runs (168 atoms): 2,195 to 6,364 s each on 4 vCPUs (AMD EPYC, Intel Xeon).", "r²SCAN relaxation in our DFT code, 128 runs (168 atoms): 156 to 834 s each on 16 vCPUs (AMD EPYC, Intel Xeon).", "HSE06 single point in our DFT code, 4 runs (168 atoms): 662 to 961 s each on 16 vCPUs (AMD EPYC)."]}